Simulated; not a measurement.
{"title": "SnCl₂(g) → SnCl₂*, at the two atoms of one dimer (bare Ge and bare Ge) on Si(001)-2×1", "sort": "addition to dangling bonds", "process": "epitaxy on Si from the vapour, or its doping, pretreatment or contamination", "equation": "SnCl₂(g) → SnCl₂*", "surface": "Si(001)-2×1: rows of dimers, eight to a cell. It is clean. The site is the two atoms of one dimer (Ge and Ge), which are bare. In the equation, * marks a group on the surface.", "molecules": ["tin dichloride"], "series": [{"series": "addition to dangling bonds, as the reaction changes (crystal: Si; face: (001)-2×1; cover of the other sites: none; at the two atoms of one dimer (bare Ge and bare Ge))", "what_changes": "the reaction", "here": "SnCl₂(g) → SnCl₂*"}, {"series": "addition to dangling bonds, as the site's atoms change (reaction: SnCl₂(g) → SnCl₂*; crystal: Si; face: (001)-2×1; cover of the other sites: none; site: the two atoms of one dimer)", "what_changes": "the site's atoms", "here": "at the two atoms of one dimer (bare Ge and bare Ge)"}, {"series": "addition to dangling bonds, as the cover of the other sites changes (reaction: SnCl₂(g) → SnCl₂*; crystal: Si; face: (001)-2×1; at the two atoms of one dimer (bare Ge and bare Ge))", "what_changes": "the cover of the other sites", "here": "none"}, {"series": "addition to dangling bonds, as the site changes (reaction: SnCl₂(g) → SnCl₂*; crystal: Si; face: (001)-2×1; cover of the other sites: none; site's atoms: Ge and Ge)", "what_changes": "the site", "here": "at the two atoms of one dimer (bare Ge and bare Ge)"}], "method": {"slab": "The slab has 7 atomic layers, and was built at the bulk's r²SCAN+rVV10 lattice constants. Its lowest two layers are held, as is the underside's ending of H. The top's reconstruction and cover were chosen, and weren't tested against others. For this record DFT relaxed all but the 64 held atoms of the slab's 144 (Ge₂Si₁₁₀H₃₂), in a periodic cell of 15.37 by 15.37 Å at 90° (2.36 nm²) that is 27.5 Å high.", "dft": "Plane-wave PAW DFT in our DFT code, with a cutoff of 510 eV (around which the plane waves fade out), the single k-point (0.25, 0.25), Gaussian smearing of 0.02 eV and a dipole correction. Each gas is one molecule in a box, at the same cutoff. Structures were converged on r²SCAN+rVV10's own forces, to 0.03 eV/Å unless a doubt says otherwise, by our optimiser, in which a learned potential only chooses the next point. Each energy is then a single point with a search for lower electronic states, magnetic ones included. The values in HSE06-D3(BJ), rev-vdW-DF2 and RPBE are such single points on r²SCAN+rVV10's structures, and not those methods' own minima or saddles. RPBE has no dispersion term, so can put a state that dispersion binds, as it does a large adsorbed molecule, far too high.", "search": "Paths were searched with the potential PET-MAD (PET-MAD-S 1.6, learned from r²SCAN without spin), with D3(BJ) added. From 1 choice of reacting atoms it relaxed 114 poses with the bonds half made, tried to climb from 13 of them to saddles, and drove the bonds from 26 other starts, and found 15 paths, repeats included. One of the lowest paths was then tried in DFT. A lower path, or another reaction altogether, may exist. Any barrier between the gas and the path's start wasn't searched for in DFT.", "zero_point_terms": "They are harmonic, from the vibrations of 9 atoms at and around the reacting bonds, with all the others held. Each is for r²SCAN+rVV10's own states, and needn't suit a method whose value is between others."}, "known_errors": ["This sort of step missed our check against measurements. Against the measured activation energy of acetylene's sticking on Si(001), with zero-point terms added and the lowest of our mechanisms, r²SCAN+rVV10 was 0.50 eV too low (311% of its size). On the same structures the error was 0.48 eV (302%) in HSE06-D3(BJ), 0.41 eV (255%) in rev-vdW-DF2, 0.01 eV (6%) in RPBE. An apparent activation energy of sticking is only a rough measure of the saddle's energy from the gas.", "In 94 random steps of this kind, a second search with two to four times the tries found a path more than 0.1 eV lower, or one with no barrier, in 6, where barriers averaged 1.0 eV. Six slower ones hadn't ended, and neither search can find a mechanism that wasn't among its routes.", "On our structures, mostly of non-metals, VASP's single points repeated 133 of r²SCAN+rVV10's barriers to 0.008 eV on average (1% of their mean size), and 159 reaction energies to 0.012 eV (1%). A finer k-mesh moved such values by under 0.01 eV on average (under 1%), and by 0.17 eV at most.", "Energies are electronic ones, extrapolated to no smearing, with no zero-point, thermal or entropy terms and no spin–orbit coupling. They hold for this slab and coverage, and the slab's size wasn't varied for this case."], "reacting_bonds": {"site_and_mechanism": "the Sn atom bridges the two sites", "bonds_to_form": ["Sn145–Ge11", "Sn145–Ge12"]}, "outcome": "No barrier was found along this path. DFT followed it downhill to the reacted state. It starts 0.19 eV below the reactants apart, with the gas's nearest atom 4.3 Å from one of the surface's.", "values": [{"quantity": "barrier from the path's start to its end", "definition": "No saddle was found, in r²SCAN+rVV10. The other methods didn't test that.", "eV": {"r²SCAN+rVV10": 0.0}}, {"quantity": "reaction energy", "definition": "The energy of the path's end less that of the reactants apart. It's negative where the step releases energy. The product is the minimum in which this path ends, and may not be the lowest.", "eV": {"r²SCAN+rVV10": -1.14, "HSE06-D3(BJ)": -1.19, "rev-vdW-DF2": -0.79, "RPBE": -0.25}, "agreement": "The slab's 3 methods with dispersion agree on the sign, and span 0.40 eV, or 35% of r²SCAN+rVV10's value. RPBE, without dispersion, has the same sign as r²SCAN+rVV10.", "zero_point_term_to_add_eV": {"r²SCAN+rVV10": 0.03}}], "notes": ["HSE06-D3(BJ)'s values are less sure, since the program warned of the surface before the step and the path's end (dispersion reference change)."], "states": {"about": "All of these are r²SCAN+rVV10's, unless a key names another method. An atom's number is its place in the cell, and a bonded neighbour is any atom within about 1.3 times the sum of the covalent radii, which at a saddle can be a mere contact. Energies count from the surface before the step, with any arriving gas far away. Bader's charges are left out where their basins were doubtful, and on a slab with covalent bonds between like atoms, where their signs can mislead. Löwdin's are on another scale, and are too positive by the electrons that their orbitals miss, as their mean shows. A slab's gap and edges are those of the whole thin slab at its k-points, surface states and underside included, so they aren't the material's own. Those points omit Γ, so they can overstate even the slab's gap, and serve only to compare states. Where a molecule has no bound empty level, its LUMO is a state of its box. The dipole is the whole cell's, and is positive where its positive end is on top.", "in_order": [{"state": "the surface before the step", "is": "a minimum", "bonded_neighbours_Å": {"Ge11": "Si23 2.38, Si27 2.38, Ge12 2.52", "Ge12": "Si28 2.47, Si24 2.47, Ge11 2.52"}, "loewdin_charges_e": {"Ge11": 0.19, "Ge12": -0.13, "mean of all atoms": 0.04}, "gap_eV": {"r²SCAN+rVV10": 0.61, "HSE06-D3(BJ)": 0.98}, "band_edges_from_the_vacuum_eV": {"r²SCAN+rVV10": {"highest_filled": -5.32, "lowest_empty": -4.72}, "HSE06-D3(BJ)": {"highest_filled": -5.48, "lowest_empty": -4.5}}, "dipole_e_Å": -0.29}, {"state": "the arriving gas", "is": "a molecule of SnCl₂", "bonded_neighbours_Å": {"Sn145": "Cl146 2.37, Cl147 2.37"}, "loewdin_charges_e": {"Sn145": 0.79, "mean of all atoms": 0.04}, "homo_lumo_gap_eV": {"r²SCAN+rVV10": 3.53, "HSE06-D3(BJ)": 4.16}}, {"state": "the path's start", "is": "no minimum, but the point from which DFT's free relaxation began, as the potential's search placed it", "energy_eV": -0.19, "lengths_Å": {"Sn145–Ge11": 4.56, "Sn145–Ge12": 4.27}}, {"state": "the path's end", "is": "a minimum", "energy_eV": -1.14, "lengths_Å": {"Sn145–Ge11": 2.67, "Sn145–Ge12": 2.69}, "bonded_neighbours_Å": {"Ge11": "Si23 2.39, Si27 2.39, Ge12 2.59, Sn145 2.67", "Ge12": "Si24 2.40, Si28 2.40, Ge11 2.59, Sn145 2.69", "Sn145": "Cl147 2.35, Cl146 2.35, Ge11 2.67, Ge12 2.69"}, "loewdin_charges_e": {"Ge11": -0.06, "Ge12": -0.16, "Sn145": 0.83, "mean of all atoms": 0.04}, "gap_eV": {"r²SCAN+rVV10": 0.64, "HSE06-D3(BJ)": 1.02}, "dipole_e_Å": -0.73}]}, "structures": {"about": "Positions in Å of the reacting groups and the atoms that hold them, with the vacuum along +z. The slab is periodic in its plane, so two bonded atoms may be printed a cell apart. The minima and saddles are r²SCAN+rVV10's.", "the path's start": "Ge11 8.60 7.69 14.66; Ge12 11.00 7.69 15.45; Si23 7.78 5.64 13.79; Si24 11.44 5.88 13.83; Si27 7.77 9.74 13.79; Si28 11.44 9.51 13.83; Sn145 8.96 8.05 19.19; Cl146 9.73 10.27 19.50; Cl147 9.48 7.24 21.36", "the path's end": "Ge11 8.35 7.69 14.80; Ge12 10.92 7.68 15.10; Si23 7.78 5.61 13.77; Si24 11.45 5.77 13.76; Si27 7.78 9.77 13.78; Si28 11.45 9.61 13.77; Sn145 9.34 7.69 17.28; Cl146 9.76 9.63 18.55; Cl147 9.77 5.87 18.70"}, "run_times": ["relaxations with the learned potential PET-MAD and D3(BJ) (144 atoms): 112 s on 8 vCPUs (AMD EPYC).", "r²SCAN+rVV10 relaxation in our DFT code, with the learned potential PET-MAD choosing the steps, 3 runs (144 atoms): 55 to 126 s each on 16 vCPUs (AMD EPYC).", "r²SCAN+rVV10 single point in our DFT code, with a search for lower electronic states, 5 runs (144 to 147 atoms): 121 to 610 s each on 16 vCPUs (AMD EPYC, Intel Xeon).", "search for the step's paths with the learned potential PET-MAD and D3(BJ) (147 atoms): 6,067 s on 16 vCPUs (AMD EPYC).", "r²SCAN+rVV10 relaxation of a molecule in our DFT code, with the learned potential PET-MAD choosing the steps (3 atoms): 27 s on 8 vCPUs (AMD EPYC 9755).", "r²SCAN+rVV10 single point of a molecule in our DFT code, with a search for lower electronic states (3 atoms): 41 s on 8 vCPUs (Intel Xeon).", "r²SCAN+rVV10 search for saddles and their ends in our DFT code, with the learned potential PET-MAD choosing the steps (147 atoms): 319 s on 16 vCPUs (AMD EPYC).", "rev-vdW-DF2 single point of a molecule in our DFT code, with a search for lower electronic states (3 atoms): 28 s on 8 vCPUs (Intel Xeon).", "RPBE single point of a molecule in our DFT code, with a search for lower electronic states (3 atoms): 9 s on 8 vCPUs (Intel Xeon).", "HSE06-D3(BJ) single point of a molecule in our DFT code, with a search for lower electronic states (3 atoms): 26 s on 8 vCPUs (Intel Xeon).", "rev-vdW-DF2 single point in our DFT code, with a search for lower electronic states, 2 runs (144 to 147 atoms): 60 to 302 s each on 16 vCPUs (AMD EPYC, Intel Xeon).", "RPBE single point in our DFT code, with a search for lower electronic states, 2 runs (144 to 147 atoms): 62 to 108 s each on 16 vCPUs (AMD EPYC, Intel Xeon).", "HSE06-D3(BJ) single point in our DFT code, with a search for lower electronic states (144 atoms): 25 s on one H200.", "HSE06-D3(BJ) single point in our DFT code, with a search for lower electronic states (147 atoms): 22 s on one H100.", "r²SCAN+rVV10 force constants by finite differences in our DFT code, 2 runs (144 to 147 atoms): 476 to 762 s each on 16 vCPUs (AMD EPYC).", "r²SCAN+rVV10 force constants by finite differences in our DFT code (3 atoms): 81 s on 8 vCPUs (Intel Xeon)."]}